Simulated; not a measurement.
{"kind": "a ferroelectric domain wall's energy and its barrier to moving", "material": "LiNbO₃", "phase": "the lithium niobate structure (R3c, on hexagonal axes), whose non-polar parent is R-3c", "condition": "on its own relaxed lattice", "wall": "180° wall on (10-10), the X wall", "method": "Plane-wave PAW DFT at 0 K, with no applied field and no zero-point energy, in our DFT code, whose builds are named with the runs below. The main method is r²SCAN+rVV10, on whose forces the structures were relaxed. The periodic cell has 170 sites and two walls, and is 25 Å long. Its first two vectors are the single domain's, and its third was free. The two domains were joined at a plane and relaxed, from 2 starts. The learned potential PET-MAD then relaxed 15 shaken or shifted copies of one wall, and found no other low form that passed our tests. The step is a climbing elastic band of 15 images, on which one wall moves by 1.48 Å to its next like place, everywhere at once. PET-MAD relaxed 2 starting paths, and DFT 1 of them, with steps that the potential proposed. Since the path can have several humps, each method's barrier is its highest single point among the images that lie over 60% of the way up its band, or up the main method's, less any that ties with the top. LDA and HSE06 may have a lower path of their own, or a higher point between two images. All that was done again in r²SCAN and PBEsol, each from its own relaxed crystal. The values in LDA and HSE06 are single points on the main method's structures, stretched to each one's own lattice, which tend to agree better than separate relaxations would. Our DFT code's energies are on a 2×4×1 k-mesh through Γ, where the relaxations had it shifted, at a cutoff of 540 eV (510 in HSE06). Its search for lower electronic states was on for each of those points, which were closed shells, without spin. A real wall moves far more easily, by small nuclei and with the help of heat.", "numerical_checks": "In a few early wurtzites and PbTiO₃, VASP's wall energies and barriers on the same structures lay within 3% of these. In 19 walls a search three times as wide changed no energy by over 0.1%, and lowered no barrier by over 3.4 mJ/m² (7%). In short cells of 17 wurtzites and PbTiO₃ the RPA's wall energies lay 3 to 14% over r²SCAN's, and its barriers within 9%. In AgI, CuI and CuBr its energies were 25 to 290% higher, and its barriers up to 41%. In nine fluorites its energies lay within 3%, but for the Pbca wall's, which were about 10 mJ/m² (35 to 71%) lower, and its barriers were up to 54% higher. In longer cells GaN's values moved by under 1%, and the energy and barrier of PbTiO₃'s 90° wall by 1.5 and 11%.", "series": ["Domain walls in LiNbO₃, on its own relaxed lattice, changing the wall", "The 180° wall on (10-10), the X wall, in bulk LiNbO₃ that is strained across its polar axis, changing the biaxial strain", "The 180° wall on (10-10), the X wall, in crystals of the lithium niobate family on their own lattices, changing the crystal"], "lab_check": "No measured barrier or binding energy was found, nor any directly measured wall energy, so those are unchecked. The main method met all three marks on walls' structure, which were set beforehand. Across LiNbO₃'s Y wall Nb's shift changes by 55.5 pm, against an imaged 55 (1% more), and goes from −90% to +90% in 4.8 Å, against 2.6 to 5.2 (arXiv:1807.06525). The Y wall is 11% lower than the X wall, and is the one that real domains favour (as quoted in arXiv:1611.02059).", "doubts": ["Some of these results are doubtful; see the notes after them."], "wall_energy_mJ_per_m2": {"r²SCAN+rVV10": 195.4, "r²SCAN": 197.7, "PBEsol": 162.3, "LDA": 136.2, "HSE06": 201.5}, "barrier_to_one_step_mJ_per_m2": {"r²SCAN+rVV10": 23.0, "r²SCAN": 21.8, "PBEsol": 18.8, "LDA": 19.4, "HSE06": 20.5}, "agreement": "The methods agree on the sign of the wall's energy, and span 32% of the largest value. The methods agree on the sign of the barrier, and span 18% of the largest value.", "frame": "The wall lies in the xy plane, with the domain A above it and B below, and a step moves it upwards, so that B grows. From the non-polar parent, A's cations are shifted against its anions towards +x, and B's towards −x, and at a 90° wall both towards +z as well. A row is a line of atoms along x.", "in_r²SCAN+rVV10": {"single_domain": {"lattice_Å": {"a": 5.117, "c": 13.838}, "change_of_polarisation_as_the_wall_passes_by_Berry_phases_µC_per_cm2": 165.4}, "expansion_across_the_wall_pm": 0, "offset_of_A's_Nb_lattice_from_B's_along_x_and_y_pm": [27, 0], "width_2ξ_of_a_tanh_profile_Å": 2.1, "largest_polar_shift_along_y_in_the_wall_Å": 0.0, "rows_across_the_wall": {"columns": "element, height above the wall (Å), shift along x (Å) from the middle of its 6 oxygens, or for Li of the triangle that it passes through", "rows": ["Nb -5.2 -0.270", "Li -5.2 -0.715", "Nb -3.7 -0.253", "Li -3.7 -0.712", "Nb -2.2 -0.207", "Li -2.2 -0.650", "Nb -0.7 -0.128", "Li -0.7 -0.612", "Nb 0.7 0.129", "Li 0.7 0.612", "Nb 2.2 0.207", "Li 2.2 0.649", "Nb 3.7 0.254", "Li 3.7 0.713", "Nb 5.2 0.272", "Li 5.2 0.711"]}, "bonds_and_charges": {"about": "An ion's neighbours are the counter-ions within 1.27 times the mean of its three shortest bonds.", "in_a_domain": {"Li": {"ions_by_number_of_neighbours": {"6": 2}, "shortest_mean_longest_bond_Å": [2.029, 2.131, 2.233], "least_and_most_Bader_charge": [0.9, 0.9]}, "Nb": {"ions_by_number_of_neighbours": {"6": 2}, "shortest_mean_longest_bond_Å": [1.879, 2.003, 2.128], "least_and_most_Bader_charge": [2.87, 2.87]}, "O": {"least_and_most_Bader_charge": [-1.26, -1.26]}}, "within_2.9_Å_of_the_wall": {"O": {"least_and_most_Bader_charge": [-1.32, -1.23]}, "Li": {"ions_by_number_of_neighbours": {"6": 8}, "shortest_mean_longest_bond_Å": [1.992, 2.152, 2.403], "least_and_most_Bader_charge": [0.9, 0.91]}, "Nb": {"ions_by_number_of_neighbours": {"6": 8}, "shortest_mean_longest_bond_Å": [1.883, 1.992, 2.108], "least_and_most_Bader_charge": [2.9, 2.9]}}, "the_same_at_the_top_of_the_step": {"Li": {"ions_by_number_of_neighbours": {"3": 1, "6": 7}, "shortest_mean_longest_bond_Å": [1.928, 2.138, 2.475], "least_and_most_Bader_charge": [0.9, 0.91]}, "Nb": {"ions_by_number_of_neighbours": {"6": 8}, "shortest_mean_longest_bond_Å": [1.884, 1.991, 2.136], "least_and_most_Bader_charge": [2.89, 2.91]}, "O": {"least_and_most_Bader_charge": [-1.31, -1.22]}}}, "step": {"wall's_area_in_the_cell_Å2": 70.8, "images'_energies_meV": [0, 11, 33, 61, 84, 98, 101, 98, 94, 101, 101, 97, 82, 59, 32, 10, 0], "share_of_the_step's_dipole_by_formal_charges": [0.0, 0.06, 0.11, 0.17, 0.22, 0.29, 0.35, 0.43, 0.53, 0.66, 0.68, 0.72, 0.78, 0.84, 0.89, 0.94, 1.0], "furthest_move": "Li, by 1.21 Å", "field_that_would_tilt_every_image_below_the_start_to_first_order_MV_per_cm": 3.5}}, "in_r²SCAN": {"lattice_Å": {"a": 5.138, "c": 13.884}, "change_of_polarisation_as_the_wall_passes_by_Berry_phases_µC_per_cm2": 166.5, "width_2ξ_Å": 2.1}, "in_PBEsol": {"lattice_Å": {"a": 5.133, "c": 13.825}, "change_of_polarisation_as_the_wall_passes_by_Berry_phases_µC_per_cm2": 160.0, "width_2ξ_Å": 2.1}, "band_edges": {"about": "On the k-mesh, with the potentials lined up in the middles of the domains.", "r²SCAN+rVV10": {"gap_of_a_single_domain_eV": 4.018, "gap_of_the_cell_with_walls_eV": 3.192, "shifts_of_its_valence_and_conduction_edges_eV": [0.19, -0.63]}, "HSE06": {"gap_of_a_single_domain_eV": 5.018, "gap_of_the_cell_with_walls_eV": 4.187, "shifts_of_its_valence_and_conduction_edges_eV": [0.19, -0.65]}}, "structure_in_r²SCAN+rVV10": {"about": "The atoms within 5.5 Å of the plane where the domains were joined, in Å.", "cell": [[13.838, 0.0, 0.0], [0.0, 5.117, 0.0], [4.63, 2.558, 25.112]], "atoms": ["O 12.691 0.823 -5.371", "O 5.772 4.143 -5.371", "Li 2.749 2.486 -5.165", "Li 9.668 2.480 -5.165", "Nb -0.270 2.477 -5.178", "Nb 6.649 2.489 -5.178", "O 3.465 0.589 -5.128", "O 10.384 4.377 -5.128", "O 8.074 0.919 -5.042", "O 1.155 4.048 -5.042", "O 8.074 3.397 -3.894", "O 1.155 1.569 -3.894", "Li 11.958 -0.064 -3.694", "Li 5.039 -0.086 -3.694", "Nb 8.970 -0.068 -3.717", "Nb 2.051 -0.082 -3.717", "O 12.665 3.139 -3.668", "O 5.746 1.828 -3.668", "O 3.467 3.484 -3.545", "O 10.386 1.482 -3.545", "O 3.441 0.852 -2.407", "O 10.360 4.114 -2.407", "Li 7.384 2.500 -2.189", "Li 0.465 2.466 -2.189", "Nb 4.375 2.475 -2.203", "Nb 11.294 2.491 -2.203", "O 8.060 0.586 -2.188", "O 1.141 4.380 -2.188", "O 12.654 0.892 -2.091", "O 5.735 4.074 -2.091", "O 12.673 3.370 -0.964", "O 5.754 1.596 -0.964", "Li 2.724 -0.054 -0.763", "Li 9.643 -0.097 -0.763", "Nb -0.205 -0.062 -0.769", "Nb 6.714 -0.089 -0.769", "O 3.350 3.155 -0.726", "O 10.269 1.812 -0.726", "O 7.967 3.512 -0.544", "O 1.048 1.454 -0.544", "O 7.920 0.954 0.543", "O 1.001 4.012 0.543", "Li 13.165 2.505 0.762", "Li 6.245 2.462 0.762", "Nb 9.174 2.470 0.769", "Nb 2.255 2.496 0.769", "O 12.538 0.596 0.725", "O 5.619 4.370 0.725", "O 3.215 0.812 0.962", "O 10.134 4.154 0.962", "O 3.233 3.450 2.090", "O 10.152 1.516 2.090", "Li 8.503 5.059 2.187", "Li 1.584 5.024 2.187", "Nb 4.594 5.051 2.202", "Nb 11.513 5.032 2.202", "O 7.828 3.145 2.187", "O 0.909 1.821 2.187", "O 12.447 3.410 2.408", "O 5.528 1.556 2.408", "O 12.420 0.926 3.543", "O 5.501 4.041 3.543", "Li 3.931 2.495 3.696", "Li 10.850 2.471 3.696", "Nb 13.838 2.474 3.718", "Nb 6.919 2.492 3.718", "O 3.224 0.582 3.666", "O 10.143 4.385 3.666", "O 7.814 0.840 3.892", "O 0.895 4.127 3.892", "O 7.811 3.480 5.041", "O 0.892 1.486 5.041", "Li 13.134 5.043 5.159", "Li 6.215 5.040 5.160", "Nb 9.241 5.049 5.175", "Nb 2.322 5.034 5.175", "O 12.425 3.145 5.132", "O 5.506 1.821 5.132", "O 3.198 3.384 5.371", "O 10.117 1.582 5.371"]}, "notes_on_the_results": {"doubts": ["In r²SCAN+rVV10: The cell's two walls aren't alike, so the energy rests on their mean, while the step is one's."]}, "run_times": ["r²SCAN+rVV10 relaxation of the unit cell in our DFT code, with starts or steps proposed by the learned potential PET-MAD, and its Berry phases (10 atoms): 77 s on 8 vCPUs (AMD EPYC).", "r²SCAN+rVV10 relaxations and elastic bands of a clean wall in our DFT code, with starts or steps proposed by the learned potential PET-MAD (170 atoms): 2,315 s on 8 vCPUs (AMD EPYC).", "r²SCAN+rVV10 elastic band in our DFT code, repeated with more images, with starts or steps proposed by the learned potential PET-MAD (170 atoms): 1,639 s on 16 vCPUs (AMD EPYC).", "r²SCAN+rVV10 single points in our DFT code, with a search for lower electronic states (170 atoms): 1,318 s on 16 vCPUs (AMD EPYC).", "LDA relaxation of the unit cell in our DFT code, with starts or steps proposed by the learned potential PET-MAD, and its Berry phases (10 atoms): 43 s on 8 vCPUs (AMD EPYC).", "LDA single points in our DFT code, with a search for lower electronic states (170 atoms): 712 s on 16 vCPUs (Intel Xeon).", "HSE06 relaxation of the unit cell in our DFT code, with starts or steps proposed by the learned potential PET-MAD (10 atoms): 138 s on 8 vCPUs (AMD EPYC).", "HSE06 single points in our DFT code, with a search for lower electronic states (170 atoms): 253 s on one H100.", "r²SCAN relaxation of the unit cell in our DFT code, with starts or steps proposed by the learned potential PET-MAD, and its Berry phases (10 atoms): 94 s on 8 vCPUs (AMD EPYC).", "r²SCAN relaxations and elastic bands of a clean wall in our DFT code, with starts or steps proposed by the learned potential PET-MAD (170 atoms): 2,447 s on 8 vCPUs (AMD EPYC).", "r²SCAN elastic band in our DFT code, repeated with more images, with starts or steps proposed by the learned potential PET-MAD (170 atoms): 1,667 s on 16 vCPUs (AMD EPYC).", "r²SCAN single points in our DFT code, with a search for lower electronic states (170 atoms): 2,225 s on 16 vCPUs (Intel Xeon).", "PBEsol relaxation of the unit cell in our DFT code, with starts or steps proposed by the learned potential PET-MAD, and its Berry phases (10 atoms): 50 s on 8 vCPUs (AMD EPYC).", "PBEsol relaxations and elastic bands of a clean wall in our DFT code, with starts or steps proposed by the learned potential PET-MAD (170 atoms): 2,366 s on 8 vCPUs (AMD EPYC).", "PBEsol elastic band in our DFT code, repeated with more images, with starts or steps proposed by the learned potential PET-MAD (170 atoms): 1,115 s on 16 vCPUs (AMD EPYC).", "PBEsol single points in our DFT code, with a search for lower electronic states (170 atoms): 733 s on 16 vCPUs (Intel Xeon)."]}